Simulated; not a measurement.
{"formula": "Sc4PdAg3", "space_group": "P4/mmm", "property": "surface energy and work function", "of": {"face": "(1 0 0)", "termination": "half a plane of Sc, with PdAg3 at 1.69 Å beneath it as cut"}, "method": {"name": "r²SCAN on a slab", "program": "dft", "known_error": "In our r²SCAN tests, work functions were 0.2 eV too low on average and up to 0.7 (37 faces of 16 crystals), and five elements' mean surface energies within 21% of measurement; compounds' are untested."}, "notes": ["The surface stress is rough: in our test on one face of a metal, it went from 0.8 to 1.9 N/m with the mesh and the thickness.", "The cut leaves half of one plane on each side, and a face that ends in a whole plane can have very different values.", "The cut breaks 26.1 Sc–Ag (2.94 to 2.96 Å), 13.0 Sc–Sc (3.19 to 3.48 Å), 8.7 Sc–Pd (2.87 Å), 6.5 Ag–Ag (3.37 Å) and 2.2 Pd–Pd (3.37 Å) bonds per nm², for the two new faces together.", "The slab is bare and stoichiometric. A learned potential (PET-OMat) chose its cut and starting positions, from which r²SCAN relaxed it. A reconstruction may have been missed, and no other thickness was tried."], "structure": {"cell": {"a": 3.371, "c": 13.652}, "sites": [["Sc", "2g", 0, 0, 0.1168], ["Sc", "2g", 0, 0, 0.3724], ["Pd", "1c", 0.5, 0.5, 0], ["Ag", "1d", 0.5, 0.5, 0.5], ["Ag", "2h", 0.5, 0.5, 0.246]], "relaxed_in": "r²SCAN", "starting_structure": "a calculated one from the Alexandria database", "slab": {"atoms": 32, "thickness_A": 13.5, "surface_cell": {"a": 3.37, "b": 13.65, "gamma": 90.0}}}, "values": {"surface_energy_J_per_m2": 1.57, "work_function_eV": 3.18, "tensile_surface_stress_averaged_over_directions_N_per_m": 1.0, "outer_atoms_move_out_from_slab_middle_A": {"Sc": {"least": -0.35, "greatest": -0.1}}}, "ground_state": {"method": "r²SCAN", "program": "dft", "energy_above_hull_meV_per_atom": 3, "magnetic_order": "none"}, "notes_on_the_results": {"notes": ["Another cut of this face gives 1.46 J/m², as the mean of its two sides.", "Another cut of this face gives 1.45 J/m², as the mean of its two sides."]}, "run_times": {"this_property": ["The learned potential PET-OMat, first guess at the structure, which DFT may not use (8 atoms): 9 s on 4 vCPUs (AMD EPYC).", "The learned potential PET-OMat, screening and relaxations of candidate slabs, 3 runs (at most 112 atoms): from 24 s (1 face) to 2.8 min (15 faces) on 16 vCPUs (Intel Xeon), summing to 4.0 min.", "r²SCAN relaxation in a fixed cell, 4 runs (cell with vacuum): from 27 s (40 atoms, 24 k-points, 4 steps) to 2.2 min (32 atoms, 33 k-points, 4 steps) on 16 vCPUs, summing to 5.4 min.", "r²SCAN relaxation in a fixed cell (8 atoms, 121 k-points, cell with vacuum, 5 steps): 58 s on 4 vCPUs (Intel Xeon).", "r²SCAN single point, 4 runs (cell with vacuum): from 74 s to 3.6 min (both of those: 32 atoms, 68 k-points) on 16 vCPUs (Intel Xeon), summing to 8.8 min.", "r²SCAN single point, 4 runs (8 atoms): from 39 s (1,445 k-points) to 1.7 min (1,344 k-points) on 4 vCPUs (Intel Xeon), summing to 4.0 min.", "Together these used 5.2 vCPU-hours.", "These runs were for 5 cuts of its faces together."]}}